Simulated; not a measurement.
{"molecule": "Ir(Me-amd)(CO)", "what": "The cross section and rate for the ionisation of carbonyl(N,N'-dimethylacetamidinato)iridium by electrons, with its polarisability, in the gas", "formula": "C5H9IrN2O", "ligands": {"Me-amd": "N,N'-dimethylacetamidinato", "CO": "carbonyl"}, "about": "Each species is calculated as one molecule in vacuum, in its lowest form found. Molecules are chosen to fill series, and some have never been made.", "series": ["The ions of M(Me-amd)(CO), in the gas", "The ions of Ir(CO)X, in the gas", "The ions of Ir(Me-amd)L (L neutral), in the gas", "The ions of Ir(Me-amd)(CO)ₙ, in the gas"], "method": {"structure": "The lowest form found of the neutral, a singlet, from starts that the learned potential OrbMol-v2 proposed. It was relaxed in ωB97X-D3(BJ), in PySCF.", "cross_section": "The binary-encounter-Bethe (BEB) model of Kim and Rudd (Phys. Rev. A 50, 3954), a formula with no fitted constant, on the binding and kinetic energies of Hartree–Fock orbitals from PySCF 2.15.1. Those are in def2-TZVP. The level with the largest share (78%) of the orbital that ωB97X-D3(BJ)'s ion lacks is moved to ωB97M-V's vertical ionisation energy, as is any that lies above that, and the others keep Hartree–Fock's energies, which are often too deep. The rates depend strongly on those levels, so they're rougher than the peak. It's the total over all the ions that a collision gives, but leaves out excitation followed by autoionisation. Orbitals of like energies are listed together. Atoms beyond Ne have that basis uncontracted, and SBKJC core potentials, after Huo and Kim (Chem. Phys. Lett. 319, 576). Ionisation from those cores is left out.", "on_G₀W₀'s_levels": "The same sum, on ωB97X-D3(BJ)'s orbitals in that basis, with their binding energies from PySCF's G₀W₀ (density-fitted, by analytic continuation), and with no level moved. Each estimates a band of the photoelectron spectrum, without spin–orbit coupling, though beyond about 20 eV a real band often breaks up into satellites. Levels that DFT puts deeper than 40 eV only keep DFT's energies, and are marked so. A level's make-up is Löwdin's, in the free atoms' orbitals.", "dipole_and_polarisability": "ωB97M-V without its VV10 term, in PySCF, with all electrons in x2c-TZVPPall and diffuse functions. The polarisability is the electronic part alone, from the dipole in small static fields."}, "checks_against_measurements": ["On 1 measured peak cross section of a transition metal's compound, BEB on Hartree–Fock's levels is off by 0.30 Å² (2.0%), but that is too few to judge. BEB on G₀W₀'s levels is off by 9.7%.", "The rates, and the cross sections away from the peak, aren't checked.", "On 23 measured first photoelectron bands of transition metals' compounds (mostly closed shells), G₀W₀ is off by a mean of 0.25 eV (2.6%) and at most 0.7 eV, which passes the limit of 5% that was set beforehand. Their deeper levels aren't checked.", "On 16 measured polarisabilities (of hydrides, halides, three metallocenes and OsO4), ωB97M-V is off by a mean of 0.31 Å³ (3.6%), which passes the limit of 6% that was set beforehand, as do its trends. It had no case like this one, so this counts as unchecked."], "vertical_ionisation_energy_eV": {"ωB97M-V": 6.98, "PBE0-D3(BJ)": 6.93, "r²SCAN-D4": 6.84, "B2GP-PLYP-D3(BJ)": 7.28}, "Hartree–Fock_orbitals_[binding_eV,kinetic_eV,electrons]": [[8.2, 51.2, 2, "moved to the ionisation energy"], [8.3, 47.4, 2], [9.1, 55.1, 2], [10.5, 53.3, 4], [12.0, 46.8, 2], [13.0, 42.5, 2], [13.3, 35.4, 2], [15.2, 35.1, 4], [15.8, 29.5, 4], [16.0, 28.4, 2], [16.4, 50.0, 4], [17.3, 28.7, 2], [17.5, 48.4, 2], [18.4, 36.9, 4], [19.8, 43.7, 2], [21.2, 62.8, 2], [24.1, 42.1, 2], [26.4, 37.8, 2], [27.6, 38.6, 2], [31.5, 50.6, 2], [34.9, 49.6, 2], [39.7, 76.7, 2], [65.3, 59.9, 6], [112.7, 45.6, 2], [307.2, 436.0, 10], [423.1, 601.8, 4], [560.8, 794.4, 2]], "BEB_cross_section_Å²": {"8 eV": 0.225, "10 eV": 1.05, "12 eV": 2.24, "15 eV": 4.34, "20 eV": 8.73, "30 eV": 15.7, "50 eV": 21.7, "70 eV": 23.2, "100 eV": 22.9, "200 eV": 18.6, "500 eV": 11.1, "1000 eV": 6.77}, "its_peak": {"eV": 78, "Å²": 23.3}, "BEB_rate_coefficient_for_Maxwellian_electrons_m³_per_s": {"kT = 2 eV": {"value": 1.3e-15, "with_the_methods'_highest_and_lowest_ionisation_energies": [1.2e-15, 1.4e-15]}, "kT = 3 eV": {"value": 7.1e-15, "with_the_methods'_highest_and_lowest_ionisation_energies": [6.7e-15, 7.4e-15]}, "kT = 5 eV": {"value": 3.6e-14, "with_the_methods'_highest_and_lowest_ionisation_energies": [3.5e-14, 3.7e-14]}, "kT = 10 eV": {"value": 1.7e-13, "with_the_methods'_highest_and_lowest_ionisation_energies": [1.6e-13, 1.7e-13]}}, "on_G₀W₀'s_levels": {"G₀W₀_levels_[binding_eV,kinetic_eV,electrons,make-up]": [[7.0, 55.3, 2, "49% Ir 5d, 40% N 2p"], [7.1, 45.7, 2, "72% Ir 5d, 23% Ir 6s"], [7.9, 55.5, 2, "71% Ir 5d"], [8.9, 56.7, 2, "76% Ir 5d"], [9.1, 49.4, 2, "49% Ir 5d, 35% N 2p"], [10.9, 47.9, 2, "51% N 2p, 21% C 2p"], [12.1, 42.7, 2, "35% N 2p, 26% C 2p"], [12.3, 36.0, 2, "38% C 2p, 27% N 2p"], [14.2, 36.2, 4, "52% C 2p, 27% H 1s"], [14.6, 48.2, 2, "52% O 2p, 35% C 2p"], [14.8, 33.9, 6, "51% C 2p, 24% H 1s"], [14.9, 41.0, 2, "42% C 2p, 32% O 2p"], [15.3, 54.7, 2, "33% O 2p, 26% C 2p"], [15.8, 28.1, 2, "53% C 2p, 24% N 2p"], [16.7, 37.0, 4, "44% C 2p, 25% N 2p"], [17.7, 47.7, 2, "30% C 2p"], [18.2, 55.5, 2, "28% C 2s, 22% O 2p"], [21.5, 43.7, 2, "31% C 2s, 29% H 1s"], [23.4, 38.6, 2, "38% C 2s, 25% H 1s"], [24.2, 40.0, 2, "50% C 2s, 25% H 1s"], [26.9, 51.4, 2, "45% N 2s, 23% C 2p"], [29.6, 50.5, 2, "42% N 2s, 32% C 2s"], [33.3, 77.8, 2, "58% O 2s"], [57.6, 60.7, 2, "100% Ir 5p", "DFT's"], [58.9, 60.3, 4, "98% Ir 5p", "DFT's"], [101.6, 46.7, 2, "97% Ir 5s", "DFT's"], [281.0, 435.5, 10, "99% C 1s", "DFT's"], [392.4, 601.3, 4, "100% N 1s", "DFT's"], [523.9, 793.7, 2, "100% O 1s", "DFT's"]], "BEB_cross_section_Å²": {"8 eV": 0.414, "10 eV": 1.85, "12 eV": 3.52, "15 eV": 6.25, "20 eV": 11.9, "30 eV": 19.7, "50 eV": 26.1, "70 eV": 27.4, "100 eV": 26.6, "200 eV": 21.3, "500 eV": 12.6, "1000 eV": 7.66}, "its_peak": {"eV": 74, "Å²": 27.4}, "BEB_rate_coefficient_for_Maxwellian_electrons_m³_per_s": {"kT = 2 eV": 2e-15, "kT = 3 eV": 1.1e-14, "kT = 5 eV": 5e-14, "kT = 10 eV": 2.1e-13}, "agreement": "Its first level, at 7.03 eV, is within 1% of ωB97M-V's vertical ionisation energy without its spin–orbit shift. Its peak is 18% above that on Hartree–Fock's levels, and its rate at kT = 3 eV is 50% above theirs."}, "in_ωB97M-V": {"dipole_moment_D": 4.59, "mean_polarisability_Å³": 18.4}, "atoms_in_ωB97X-D3(BJ)_Å": "Ir 0.000 0.000 0.000; C 1.980 -1.068 -2.513; N 1.459 -0.978 -1.172; C 1.670 -1.854 -0.206; C 2.534 -3.079 -0.279; N 0.973 -1.477 0.867; C 0.640 -2.238 2.041; H 1.181 -1.330 -3.229; H 2.776 -1.824 -2.606; H 2.399 -0.098 -2.825; H 2.785 -3.446 0.723; H 3.469 -2.861 -0.814; H 2.009 -3.880 -0.823; H 1.425 -2.975 2.271; H 0.550 -1.559 2.902; H -0.320 -2.772 1.923; C -1.121 0.499 1.354; O -1.800 0.747 2.255", "run_times": ["ωB97X-D3(BJ) relaxations of a neutral species, with its vibrations, and its single points in four functionals and with spin–orbit coupling, and its ions at that structure, its Hartree–Fock orbitals and its dipole in small fields, in PySCF (18 atoms): 1,472 s on 8 vCPUs (AMD EPYC).", "ωB97X-D3(BJ) single points of a neutral and its cation, with the neutral's Hartree–Fock orbitals and G0W0 levels, in PySCF (18 atoms): 190 s on 8 vCPUs (AMD EPYC)."]}